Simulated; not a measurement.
{"step": "Ti(NH2)F4* → TiF4* + NH2*", "face": "TiN(100)", "about": "Part of a network of reactions for the thermal atomic layer deposition of TiN on itself. The slab was cut from the crystal at rev-vdW-DF2's lattice (a = 4.230 Å), and is 6.4 Å thick, with its lowest 50% of atoms held and N and Ti outermost. In rev-vdW-DF2 it had the lowest surface energy of 6 endings with the film's own formula, of 6 low-index faces that aren't polar, each in its smallest cell. In rev-vdW-DF2's tests of this slab with Cl, CO and an adatom, a finer k-mesh than the energies' moved an energy of adsorption by up to 0.03 eV (1.4%), a wider cell (where the site was the same) by 0.010 eV (0.5%), and more held layers by 0.12 eV (6.2%), where the percentages are of those energies' mean size. Its low work function can bring the program's warning of density in the vacuum, but 7.5 Å more vacuum moved the energies of NH₃, NH₂ and Br by under 0.001 eV (0.1% of their binding). Vibrations are taken on a rigid slab, so by the reduced mass the stretch of a bond to one of its N, other than H's, can be a quarter or more too low.", "method": "Plane-wave PAW DFT in our DFT code. rev-vdW-DF2 made the structures and vibrations, from starts that learned potentials proposed, and r²SCAN+rVV10, optB88-vdW and RPBE are single points on those structures. optB88-vdW is close kin to rev-vdW-DF2, so their agreement shows little, and RPBE has no dispersion, so it binds large fragments too weakly. A star marks what is adsorbed. Each fragment is alone in its cell on a clean face, where a film that grows is crowded and rough. Energies are electronic, with no zero-point energy unless they say so. The slab is Ti48N48, with its lowest 48 atoms held, in a cell of 1.07 nm² by 22.5 Å, with a dipole correction. Its k-mesh is 2×2 shifted for structures and 3×3 for energies, which are extrapolated from a Gaussian smearing of 0.2 eV. Each energy had a search for lower electronic states. rev-vdW-DF2's also tested for a magnet, and the other methods have spin only where it found one. Wavenumbers are with the slab held still, so by the reduced mass the stretch of a bond to one of its atoms is too low, by up to about half where that atom is much the lighter. Reactants and products are each at their lowest found, and apart, from runs that aren't among those timed here. For a metal complex that any cycle doses, a whole silane, H2, O2, O3 and N2O, that is only among the forms in which it lands from the gas. Atoms count as bonded within 1.22 times the sum of their covalent radii plus 0.1 Å, and hollows of different stacking aren't told apart.", "search": "The learned potential PET-MAD began 18 scans and 40 guesses with the bonds half made, and refined the lowest, which it also tried at 24 other places. Another learned potential climbed from 32 copies of the lowest tops. DFT tried 1 of the lowest paths, and a lower one may exist. Moves between sites and conformers are taken to be faster than the step. One calculator jumped between all these structures, which is the likely cause of any warning on its trajectory's energy.", "known_errors": ["Against 15 barriers of small molecules on Ru, Rh, Ir and NiAl, derived from measurements (three are those of functionals that match molecular beams, one of them RPBE), the mean absolute error was 0.41 eV (46% of the mean size) in rev-vdW-DF2, 0.50 (55%) in r²SCAN+rVV10, 0.35 (39%) in optB88-vdW and 0.16 (18%) in RPBE. On average rev-vdW-DF2 put the 7 from the gas 0.56 eV (77%) too low, the 5 splittings on the surface 0.29 eV (31%) too low and the 3 recombinations 0.28 eV (22%) too high. In rev-vdW-DF2, 29 differences between them of over 0.2 eV (0.87 on average) were 58% off, and 86% had the right sign. So rev-vdW-DF2 missed our pass mark (0.2 eV and 25%, with differences under 50% off and 85% right in sign). RPBE met it. Trends between faces are barely tested. No measured case had a halogen, a precursor or a large ligand, or was on Mo or a silicide.", "In all 26 whole reactions that were checked against tabulated enthalpies (of metal halides, carbonyls and RuO₄), all four methods put the way from the gaseous precursor to the film too far uphill, by a mean 1.6 to 1.9 eV a molecule (47% to 57% of the mean size). Their spread doesn't show this error, and how it's shared among the steps is unknown.", "A random 162 steps were searched again on PET-MAD alone, about three times as hard and from another seed. In rev-vdW-DF2 its top was over 0.1 eV lower (about 14% of a typical barrier) in 24, and that much higher in 11. Only 10 of the lower ones were converged saddles that lead to the products, and those were at most 0.5 eV lower.", "As a test of the program alone, VASP made r²SCAN+rVV10 single points on the same structures for 1099 steps of smaller fragments without spin. Its barriers differed from our DFT code's by a mean 0.004 eV (0.6% of their mean size), and by at most 0.03."], "outcome": "The top is a saddle that was converged on DFT's forces, with a negative curvature along its mode. DFT relaxations from its two sides gave the structures before and after it. Those could stop at 0.05 eV/Å, so either may be a shelf and no true minimum.", "top_above_the_reactants_eV": {"rev-vdW-DF2": 1.24, "r²SCAN+rVV10": 1.36, "optB88-vdW": 1.24, "RPBE": 1.23, "range": "0.13 eV, 10% of their mean size (0.12 eV without RPBE)"}, "reaction_energy_eV": {"rev-vdW-DF2": 0.5, "r²SCAN+rVV10": 0.53, "optB88-vdW": 0.46, "RPBE": 0.49, "range": "0.07 eV, 14% of their mean size (0.07 eV without RPBE)", "signs": "agree"}, "rates": {"about": "By transition-state theory, at kT/h over the highest in free energy of the top and the two sides, with no tunnelling, diffusion or count of equivalent paths. Where two fragments meet, a constant is per site, and is to be multiplied by both coverages. The adsorbate's atoms vibrate harmonically on a rigid slab, with imaginary modes and those under 50 cm⁻¹ raised to that, which understates the entropy of what is loosely bound.", "°C": [200, 300, 400], "forward": {"rev-vdW-DF2_zero_point_change_to_the_top_eV": -0.02, "rev-vdW-DF2_prefactor_over_the_top_at_300_°C_per_s": "6.7e+12", "log10_rate_constant_per_s": {"rev-vdW-DF2": [-0.2, 2.1, 3.7], "r²SCAN+rVV10": [-1.4, 1.1, 2.9], "optB88-vdW": [-0.2, 2.1, 3.7], "RPBE": [-0.1, 2.2, 3.8], "range": [1.3, 1.1, 0.9], "range_without_RPBE": [1.2, 1.0, 0.8]}}, "backward": {"rev-vdW-DF2_zero_point_change_to_the_top_eV": 0.03, "rev-vdW-DF2_prefactor_over_the_top_at_300_°C_per_s": "3.2e+12", "log10_rate_constant_per_s": {"rev-vdW-DF2": [4.4, 5.8, 6.7], "r²SCAN+rVV10": [3.4, 5.0, 6.1], "optB88-vdW": [4.0, 5.4, 6.5], "RPBE": [4.3, 5.7, 6.7], "range": [1.0, 0.8, 0.6], "range_without_RPBE": [1.0, 0.8, 0.6]}}}, "in_rev-vdW-DF2": {"apart": {"Ti(NH2)F4*": "Ti to 1 N and 4 Ti; F to 1 Ti (×3); N to 1 Ti", "TiF4*": "Ti to 1 N and 4 Ti; F to 1 Ti (×4)", "NH2*": "N to 1 Ti"}, "along_the_path": {"before": {"eV_against_the_top_on_the_structures_mesh": -1.27, "parting_Ti1–N6_Å": 2.06, "bonded": "Ti to 1 N and 4 Ti; F to 1 Ti (×3); N to 1 Ti"}, "top": {"eV_against_the_top_on_the_structures_mesh": 0.0, "parting_Ti1–N6_Å": 3.01, "bonded": "Ti to 1 N and 4 Ti; F to 1 Ti (×3); N to 2 Ti"}, "after": {"eV_against_the_top_on_the_structures_mesh": -0.14, "parting_Ti1–N6_Å": 3.55, "bonded": "Ti to 1 N and 4 Ti; F to 1 Ti (×3); N to 2 Ti"}}, "at_the_top": {"bonds_to_the_slab_Å": {"Ti1–N(s)": [2.03], "Ti1–Ti(s)": [3.03, 3.05, 3.06, 3.07], "F3–Ti(s)": [2.08], "F4–Ti(s)": [2.12], "F5–Ti(s)": [2.09], "N6–Ti(s)": [2.12, 2.59]}, "own_bonds_Å": {"Ti1–F2": 1.81, "Ti1–F3": 1.96, "Ti1–F4": 1.91, "Ti1–F5": 1.96, "N6–H7": 1.02, "N6–H8": 1.03}, "bader_charge_e": -1.21, "bader_charges_e": {"Ti1": 2.12, "F2": -0.64, "F3": -0.72, "F4": -0.7, "F5": -0.73, "N6": -1.22, "H7": 0.35, "H8": 0.33}, "work_function_eV": {"clean": 3.17, "with_it": 4.47}, "d_band_centre_of_the_bonded_atoms_when_clean_eV": 0.79, "largest_move_of_a_slab_atom_Å": 0.19, "wavenumbers_cm-1": "169i 86 103 126 136 167 186 227 229 234 287 319 347 402 414 477 493 538 635 667 738 1490 3355 3448", "structure_Å": "Ti1 0.00 0.00 2.09; F2 -0.17 0.68 3.76; F3 -1.92 -0.37 2.03; F4 0.36 -1.88 2.06; F5 1.92 0.39 2.02; N6 0.25 2.99 1.85; H7 1.03 2.62 2.39; H8 -0.42 3.40 2.51; Ti(s) -0.43 2.18 0.01; Ti(s) 2.13 0.43 -0.06; Ti(s) -2.17 -0.42 -0.03; Ti(s) 0.39 -2.11 -0.05; N(s) -0.02 0.03 0.06; Ti(s) 1.18 4.51 -0.03"}}, "run_times": ["a search for a fragment's poses with the learned potential PET-MAD (104 atoms): 449 s on 16 vCPUs (AMD EPYC).", "a search for a step's saddles with the learned potential PET-MAD (104 atoms): 1,482 s on 16 vCPUs (Intel Xeon).", "rev-vdW-DF2 search for a saddle and its ends in our DFT code, with the learned potential PET-MAD choosing the steps (104 atoms): 380 s on 16 vCPUs (AMD EPYC).", "rev-vdW-DF2 relaxation of a slab in our DFT code (96 atoms): 72 s on 16 vCPUs (Intel Xeon).", "rev-vdW-DF2 single point on a slab in our DFT code, with a search for lower electronic states, 3 runs (96 to 104 atoms): 50 to 741 s each on 16 vCPUs (AMD EPYC, Intel Xeon).", "r²SCAN+rVV10 single point on a slab in our DFT code, with a search for lower electronic states, 2 runs (96 to 104 atoms): 131 to 149 s each on 16 vCPUs (AMD EPYC).", "optB88-vdW single point on a slab in our DFT code, with a search for lower electronic states, 2 runs (96 to 104 atoms): 105 to 182 s each on 16 vCPUs (Intel Xeon).", "RPBE single point on a slab in our DFT code, with a search for lower electronic states, 2 runs (96 to 104 atoms): 47 to 51 s each on 16 vCPUs (AMD EPYC, Intel Xeon).", "searches for saddles and their ends with a learned potential, and not DFT (104 atoms): 28 s on one shared H100.", "rev-vdW-DF2 force constants of an adsorbate by finite differences in our DFT code, 2 runs (104 atoms): 455 to 581 s each on 16 vCPUs (Intel Xeon)."]}